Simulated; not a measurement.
{"formula": "Cu2CrO4", "space_group": "Fd-3m", "property": "magnetic moments under pressure", "method": {"name": "r²SCAN+U (U = 1 eV on Cr), from cells of slightly less and more volume with the shape and atoms relaxed, at 0 K", "program": "dft", "known_error": "In our tests of r²SCAN on three strongly magnetic metals, the net moment's fall with pressure was within 12% of the measured one in two of them, but three times too small in YFe₂, and in 29 crystals whose d ln m/d ln V was 1 or more, another meta-GGA found no magnetic order in half, and typically differed by a factor of two in the rest."}, "notes": ["The remaining notes are on the crystal's structure and ground state.", "r²SCAN binds monovalent Cu in oxides too weakly against divalent Cu and the metal, by about 0.1 eV for each Cu atom in our test against measurement. So it makes Cu₂O unstable against CuO and Cu, though the real one is stable.", "r²SCAN+U can choose the wrong magnetic order, or give one to a crystal that really has none."], "caution": "Some of these results are doubtful; see the notes after them.", "structure": {"origin_choice": 2, "cell": {"a": 8.25}, "sites": [["Cu", "16c", 0, 0, 0], ["Cr", "8b", 0.375, 0.375, 0.375], ["O", "32e", 0.2507, 0.2507, 0.2507]], "relaxed_in": "r²SCAN+U (U = 1 eV on Cr)", "starting_structure": "a calculated one from the Open Quantum Materials Database"}, "values": {"log_moment_slope_with_log_volume": 0.29, "hydrostatic_bulk_modulus_GPa": 190}, "ground_state": {"method": "r²SCAN+U", "program": "dft", "energy_above_hull_meV_per_atom": 125, "magnetic_order": "ferrimagnetic"}, "notes_on_the_results": {"notes": ["With 2% less and more volume (steps of 0.02 in ln V), and the shape and atoms relaxed, in the same magnetic order, the pressure changes by +3.98 and −3.62 GPa, which is a bulk modulus of 190 GPa.", "The integral of the spin density's size, which is 0.57 μB per atom, changes by −0.66% when squeezed and by +0.49% when stretched, so d ln m/d ln V is 0.29.", "Its elastic constants didn't settle whether the structure is mechanically stable, and these results are for it with its symmetry kept.", "The remaining notes are on the crystal's structure and ground state.", "The crystal comes out as a metal with its U, which suits insulators: a U favours moments, and an order of charges or orbitals that would open a gap can be missed."]}, "run_times": {"this_property": ["r²SCAN+U relaxation in a fixed cell, 3 runs (14 atoms, 9×9×9 k-mesh, spin-polarised): from 8 s (1 step) to 19 s (3 steps) on 16 vCPUs (AMD EPYC), summing to 41 s."]}}